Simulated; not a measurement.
{"material": "amorphous As₃₀Ge₂₄Te₂₆S₂₀", "nominal_atomic_percent": {"As": 30.0, "Ge": 24.0, "S": 20.0, "Te": 26.0}, "how_its_cells_were_made": "A learned potential (a NEP) cooled 6 melts of about 100 atoms (starting temperature 1200 K) at 0.7 K/ps, under 0.3 GPa, and another, PET-MAD, annealed them. VASP, in r²SCAN+rVV10 without spin, then relaxed each glass's atoms and volume at 0 K. The melts were cooled under a load, which was chosen to bring six trial glasses near their measured densities. So fast a quench leaves more disorder than a real glass has, and the composition may really crystallise or unmix.", "cell": "Number 2 of 6. One cell's values scatter about the glass's.", "atoms_in_the_cell": {"As": 30, "Ge": 24, "S": 20, "Te": 26}, "structure": {"method": "A learned potential's quench, last relaxed in r²SCAN+rVV10 by our DFT code.", "cubic_cell_side_angstrom": 14.379, "positions_angstrom": {"As": [[10.02, 10.45, 7.62], [6.65, 10.67, 2.05], [6.54, 4.33, 3.04], [9.77, 2.86, 10.86], [5.99, 7.7, 4.38], [13.24, 0.78, 11.39], [5.08, 1.54, 12.23], [0.0, 0.52, 2.88], [4.6, 3.95, 11.76], [5.44, 4.8, 13.89], [8.57, 8.44, 7.21], [6.92, 5.51, 5.19], [11.57, 4.54, 10.65], [8.63, 12.03, 2.67], [6.9, 13.28, 8.58], [1.2, 3.87, 10.29], [7.82, 8.64, 2.97], [8.93, 10.25, 4.47], [13.1, 7.66, 10.39], [7.89, 0.57, 10.11], [2.01, 8.99, 11.51], [9.54, 1.72, 8.65], [4.01, 9.62, 0.98], [6.1, 7.16, 10.38], [2.75, 0.74, 12.13], [9.66, 13.34, 10.86], [13.78, 1.87, 13.53], [13.17, 6.5, 4.34], [0.34, 7.29, 12.19], [7.79, 3.98, 13.94]], "Ge": [[5.66, 7.02, 12.83], [11.83, 7.91, 0.4], [1.88, 8.57, 1.61], [2.35, 1.71, 9.92], [10.18, 11.04, 1.03], [8.86, 8.53, 12.91], [10.46, 0.43, 14.31], [13.26, 10.2, 10.02], [12.87, 4.38, 7.11], [2.68, 12.82, 2.15], [1.74, 0.0, 6.88], [2.06, 1.63, 3.84], [0.28, 7.37, 8.56], [11.82, 9.59, 6.09], [3.31, 5.78, 3.8], [3.51, 8.17, 13.35], [7.15, 1.86, 0.83], [13.59, 9.04, 13.5], [6.96, 11.31, 5.45], [13.31, 2.86, 10.08], [4.55, 13.94, 8.62], [7.57, 10.95, 9.68], [10.83, 0.9, 11.92], [14.31, 12.76, 4.18]], "S": [[10.25, 6.87, 13.55], [1.72, 11.48, 3.68], [5.38, 11.27, 3.84], [14.3, 13.27, 6.35], [13.16, 10.82, 12.28], [2.23, 6.78, 0.29], [4.29, 1.8, 8.79], [0.21, 9.9, 0.96], [1.13, 0.06, 9.03], [9.57, 10.62, 13.28], [10.86, 10.24, 9.71], [1.87, 2.06, 6.03], [0.5, 5.41, 7.43], [1.1, 14.06, 1.13], [6.9, 8.45, 14.0], [4.94, 6.79, 2.56], [3.61, 13.14, 6.75], [13.07, 2.31, 7.92], [3.52, 11.76, 0.37], [10.98, 9.19, 2.0]], "Te": [[4.62, 1.4, 0.44], [10.79, 7.35, 5.1], [4.18, 0.15, 3.47], [7.78, 1.97, 3.37], [10.88, 5.55, 8.24], [6.27, 9.75, 7.52], [4.5, 4.89, 5.98], [12.01, 12.9, 0.78], [13.04, 6.01, 1.73], [1.8, 7.88, 4.14], [8.37, 5.51, 1.61], [3.43, 12.61, 10.6], [14.29, 9.37, 6.86], [5.71, 11.39, 11.63], [2.05, 3.89, 2.48], [12.05, 3.81, 13.66], [11.97, 11.62, 4.33], [8.6, 8.11, 10.28], [7.98, 14.03, 14.16], [10.69, 2.57, 1.41], [2.8, 7.68, 9.35], [1.51, 3.31, 12.86], [11.05, 13.9, 8.71], [12.56, 3.95, 4.61], [6.48, 4.6, 10.01], [7.49, 13.78, 6.13]]}}, "density": {"method": "The volume that VASP's r²SCAN+rVV10 gave after the learned potential's quench.", "known_error": "It was about 4% under the measured density in 32 chalcogenide glasses and films.", "g_per_cm3": 4.44}, "thermal_conductivity": {"method": "Calculated by the harmonic theory of Allen and Feldman, in r²SCAN+rVV10 without spin, by our plane-wave PAW DFT code. That relaxed the cell's atoms again at its volume, to 0.003 eV/Å, and found its force constants by perturbation theory, at 300 eV and Γ. They were interpolated to 4×4×4 wavevectors, with the long-ranged forces of the Born charges. A mode's diffusivity sums its couplings to the others by the heat flux, and we gave that sum's delta function a Gaussian's standard deviation of 0.46 meV, which is four spacings of the lower half of the modes. The modes have Bose–Einstein statistics, and the structure is frozen at every temperature. Anharmonicity, the long free paths of sound waves, any electrons' heat and a film's interfaces are left out.", "known_error": "It usually reads low, and it failed its check on changes. For about 35 chalcogenide glasses and films at room temperature, it gave a median of about 0.75 of the measured value, and 0.6 to 1.15 for eight in ten. Most bulk selenides read about 0.7, as did Ge₂Sb₂Te₅, the best-measured film, while one laboratory's films and two Te-rich glasses mostly read high. It followed the changes among bulk Ge–Ga–Se glasses, but among like tellurides it did worse than assuming none. Other temperatures are unchecked, and many such glasses soften or crystallise below 600 K.", "at_300_k_w_per_m_k": 0.136, "along_x_y_and_z_at_300_k_w_per_m_k": [0.142, 0.116, 0.152], "by_temperature_w_per_m_k": {"100 K": 0.123, "150 K": 0.131, "200 K": 0.134, "250 K": 0.136, "300 K": 0.136, "400 K": 0.137, "500 K": 0.138, "600 K": 0.138}}, "dielectric_response": {"method": "Perturbation theory in r²SCAN+rVV10 by our DFT code, on one shifted k-point, with the ions' part from the harmonic modes at Γ. One soft mode can dominate that part in a cell.", "known_error": "These weren't checked against measurements, and defect levels in a quenched cell's gap can inflate them. In 99 chalcogenide cells the electronic constant was a median 6% above that of a method in VASP, and the static one 9%. In this cell, the program warned that the k-points may be too few for this response.", "electronic_dielectric_constant": 10.9, "static_dielectric_constant": 15.6, "mean_born_charges_e": {"As": 0.2, "Ge": 2.17, "S": -1.94, "Te": -0.74}}, "run_times": ["r²SCAN+rVV10 relaxation, perturbation theory with a field and Allen–Feldman sums in our DFT code (100 atoms): 830 s on 16 vCPUs (AMD EPYC)."]}